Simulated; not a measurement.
{"formula": "Pd8Bi4Se", "space_group": "Pmm2", "property": "plasma frequency and Fermi velocity", "method": {"name": "r²SCAN", "program": "The DFT code and BoltzTraP2 26.3.1", "known_error": "In our tests on 28 metals, its plasma frequencies missed the measured ones by 13% in the median and were mostly too high, most of all in the magnets Fe and FeSn, at 1.7 and 2.6 times the measured."}, "notes": ["BoltzTraP2 interpolated the bands from 972 irreducible k-points. The sums over the Fermi surface are at 300 K, without spin–orbit coupling. The plasma frequency is Drude's, unscreened. All electrons are taken to have one mean free path λ, which isn't calculated. Correlations that make electrons heavier are left out."], "structure": {"cell": {"a": 3.957, "b": 4.23, "c": 15.066}, "sites": [["Pd", "1a", 0, 0, 0], ["Pd", "1a", 0, 0, 0.2901], ["Pd", "1b", 0, 0.5, 0.1274], ["Pd", "1b", 0, 0.5, 0.7294], ["Pd", "1c", 0.5, 0, 0.4356], ["Pd", "1c", 0.5, 0, 0.7308], ["Pd", "1d", 0.5, 0.5, 0.2794], ["Pd", "1d", 0.5, 0.5, 0.5754], ["Bi", "1a", 0, 0, 0.5985], ["Bi", "1b", 0, 0.5, 0.4121], ["Bi", "1c", 0.5, 0, 0.1559], ["Bi", "1d", 0.5, 0.5, 0.9712], ["Se", "1a", 0, 0, 0.8331]], "relaxed_in": "r²SCAN", "starting_structure": "a calculated one from the Alexandria database"}, "values": {"plasma_frequency_eV": 3.15, "rms_fermi_velocity_1e5_m_per_s": 3.33, "resistivity_times_mean_free_path_1e-16_ohm_m2": 18.6, "lowest_plasma_frequency_eV": 1.78, "highest_plasma_frequency_eV": 3.66, "resistivity_times_mean_free_path_along_best_axis_1e-16_ohm_m2": 13.3, "resistivity_times_mean_free_path_along_worst_axis_1e-16_ohm_m2": 48.6}, "ground_state": {"method": "r²SCAN", "program": "dft", "energy_above_hull_meV_per_atom": 95, "magnetic_order": "none"}, "notes_on_the_results": {"notes": ["The plasma frequency is 3.66 eV along b, 3.64 along a and 1.78 along c, with a root mean square of 3.15. On their own k-mesh, these sums have 0.66 states per eV and atom at the Fermi level.", "The resistivity times λ is 13.3 × 10⁻¹⁶ Ω m² along b, 15.3 along a and 48.6 along c, with a harmonic mean of 18.6."]}, "run_times": {"this_property": ["r²SCAN single point with band energies, 8 runs (13 atoms, 196 k-points): from 16 s (bands at 156 k-points) to 73 s (bands at 320 k-points) on 16 vCPUs, summing to 6.2 min.", "BoltzTraP2, band interpolation and Boltzmann transport, 4 runs (13 atoms): from 4 s (10 bands, 387 irreducible k-points) to 6 s (10 bands, 972 irreducible k-points) on 4 vCPUs (AMD EPYC), summing to 20 s.", "Together these used 1.7 vCPU-hours."]}}